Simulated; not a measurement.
{"material": "amorphous SiO₂/largely crystalline HfO₂ with an oxide layer of 75% La and 25% P", "family": "dipole layers between amorphous silica and largely crystalline hafnia", "design": {"dopant": "La", "codopant": "P", "share": 25}, "added_cations_1e14_per_cm2": {"La": 5.44, "P": 1.81}, "method": "Learned potentials made this structure. NEP89 quenched the two films, and PET-MAD relaxed them, and then, with every mass set to 25 u, melted the middle of the stack at 5000 K, held it at 3200 K for 4.5 ps, cooled it to 1400 K in 9 ps and then to 100 K, and relaxed it. r²SCAN at 500 eV (PAW, Γ point, dipole correction) then relaxed it for up to 12 steps, towards 0.12 eV/Å. Atoms tagged 0 stayed where the potentials put them, and those tagged 2 moved as one body. The undoped stacks' and crystalline oxides' values were calculated beforehand in the DFT code, with the same PAW files. A threshold shift is the vacuum step of a blank, which is the same stack with a layer of HfO₂, less this stack's. In trials with P alone, no chain of bonds joined the silica to the hafnia in 3 of 16 cells. The shift of such a cell is that of two separate faces with the oxide between them, and not of a bonded gate stack.", "check_against_measurements": "This method missed its check: for six elements, differences between mean shifts were 0.32 V off, where 0.25 was allowed and predicting no change gives 0.44. That supports a large change's direction, and not its size. The other quantities are unchecked. No measured shift was compared for P.", "limits": "There is no silicon channel, gate metal or fixed charge, and the layer was put at the interface by hand. The potentials have no explicit long-range electrostatics. PET-MAD's energies favour large dipoles more than r²SCAN's do, so it probably exaggerates differences between layers. The slab's free faces can set its gap. The melt's height is fixed by an assumed volume for each oxide, which the added thickness mostly repeats.", "note": "This is one small glass. Its step scatters from glass to glass by 0.6 to 1.2 V, depending on the layer, so only the mean of many is a prediction. A state's shares are as the DFT code divides it among the atoms, and another division would give other shares.", "zero_of_the_shifts": "The blank only adds HfO₂ to HfO₂, which should shift nothing, yet its vacuum step lies 0.26 ± 0.05 V from that of the stack with no layer, for an unknown cause. So the zero of these shifts is unsure by about that much, and those from the blank were mostly more negative than the measured ones.", "threshold_shift_of_all_cells_V": {"mean": -0.515, "standard_error": 0.074, "cells": 128, "mean_from_the_stack_with_no_layer": -0.25}, "r2SCAN": {"vacuum_step_hafnia_less_silica_eV": -1.889, "slab_gap_eV": 4.064, "highest_filled_state_shares": {"O": 0.95, "Si": 0.02, "Hf": 0.0, "La": 0.04, "P": 0.0}, "lowest_empty_state_shares": {"O": 0.39, "Si": 0.0, "Hf": 0.61, "La": 0.0, "P": 0.0}, "threshold_shift_V": -0.007, "largest_force_left_eV_per_angstrom": 1.036, "dopants": {"La": {"effective_coordination_number": 5.73, "oxygen_bond_angstrom": 2.446, "share_of_its_oxygens_on_Si": 0.48, "share_of_its_oxygens_on_Hf": 0.52}, "P": {"effective_coordination_number": 3.96, "oxygen_bond_angstrom": 1.538, "share_of_its_oxygens_on_Si": 0.25, "share_of_its_oxygens_on_Hf": 0.25}}, "Si_O_Si_bridges": 41, "oxygens_on_one_Si": 15, "O_O_bonds": 0}, "structure_from_the_learned_potentials": {"cell_angstrom": [10.5, 10.5, 30.0], "elements": "O O O O Si Si O Si Si Si Si O O Si O O O O Si O O O Si O O O Si Si O Si Si Si Si O O O O Si O O O Si O Si O O O O Si O O O O O O Si Si O Si O O O O O Si O O O O Si O O Hf O O O O O O O O O O O O O O Hf O Hf O Hf O O Hf O O O O O Hf Hf O Hf O O O O O Hf O Hf Hf Hf O Hf O Hf O Hf O O O O O O Hf Hf Hf O Hf O O O Hf Hf Hf O O O O Hf Hf O O La O O O O O O O P La O O La O O La O P La La O", "tags": "1110011010111111010010010010010001010111011110111000001101001110101001011121111211222112221122121211212122222221122212121212111222121121211211121111111111111111111111", "positions_angstrom": [[8.07, 9.935, 17.21], [9.745, 6.821, 16.218], [1.387, 4.587, 11.383], [1.158, 9.436, 7.411], [10.282, 9.322, 8.217], [7.597, 2.61, 15.941], [5.14, 4.755, 12.518], [3.871, 9.848, 6.725], [0.471, 3.742, 12.542], [7.702, 5.45, 6.676], [3.683, 0.269, 9.634], [4.523, 7.264, 11.08], [1.053, 6.83, 10.076], [7.296, 2.612, 19.01], [5.439, 8.762, 13.071], [1.23, 4.254, 13.89], [6.388, 6.367, 6.477], [1.392, 10.157, 12.815], [8.786, 3.986, 9.069], [4.925, 8.612, 6.555], [10.259, 4.578, 9.33], [4.45, 1.598, 9.046], [5.206, 7.167, 7.238], [9.052, 7.23, 10.656], [5.641, 7.363, 8.803], [8.546, 9.056, 5.637], [5.253, 8.717, 11.468], [4.771, 2.083, 7.533], [7.656, 3.997, 5.942], [1.089, 5.22, 9.904], [1.164, 9.407, 5.799], [3.706, 4.853, 8.133], [9.131, 0.048, 6.04], [4.732, 4.978, 9.418], [3.899, 6.18, 7.197], [8.003, 3.476, 10.347], [9.299, 10.493, 7.669], [7.152, 10.078, 15.89], [5.625, 9.794, 16.307], [6.611, 3.582, 15.101], [9.624, 7.906, 7.756], [0.022, 7.876, 10.727], [2.656, 7.815, 13.649], [7.628, 7.3, 11.331], [4.541, 9.96, 10.756], [0.422, 7.996, 5.391], [2.334, 0.706, 10.462], [6.813, 6.01, 10.74], [5.386, 6.324, 10.022], [3.931, 3.467, 7.301], [6.352, 2.299, 7.401], [4.395, 0.877, 6.49], [0.125, 0.099, 5.333], [2.744, 9.601, 5.54], [5.887, 7.034, 15.037], [1.842, 0.985, 12.004], [9.46, 7.758, 6.121], [0.327, 7.985, 12.299], [7.792, 2.586, 6.747], [8.871, 6.288, 5.9], [9.174, 2.941, 16.032], [7.555, 9.096, 14.664], [6.8, 8.632, 10.921], [8.246, 1.367, 5.758], [6.591, 7.974, 13.981], [8.867, 2.793, 7.958], [0.734, 2.156, 12.108], [2.251, 5.004, 8.832], [7.91, 5.144, 8.282], [1.329, 8.634, 13.408], [3.472, 9.816, 8.313], [0.022, 9.243, 9.829], [2.051, 2.694, 19.04], [3.287, 6.075, 21.056], [1.579, 9.53, 24.664], [5.4, 5.419, 17.412], [0.845, 7.96, 19.65], [8.066, 1.152, 19.245], [1.051, 2.468, 17.379], [6.821, 6.032, 24.667], [3.206, 9.544, 20.797], [5.733, 5.958, 20.308], [1.893, 7.78, 22.847], [9.637, 9.535, 24.614], [9.633, 6.04, 24.621], [8.604, 2.631, 21.133], [0.426, 0.257, 19.163], [5.674, 0.783, 24.235], [4.424, 4.29, 22.654], [8.266, 6.036, 23.145], [5.552, 0.417, 18.732], [4.728, 7.754, 20.391], [4.424, 0.783, 22.649], [7.149, 4.285, 22.851], [4.8, 4.029, 16.138], [7.148, 0.784, 22.851], [3.254, 7.607, 18.932], [4.38, 6.042, 24.612], [8.485, 5.968, 20.921], [5.961, 2.87, 19.939], [5.678, 4.284, 24.239], [4.512, 0.645, 20.486], [7.148, 7.784, 22.853], [4.595, 4.324, 20.556], [1.897, 0.783, 22.847], [9.676, 0.784, 22.661], [9.635, 2.534, 24.616], [6.822, 9.534, 24.667], [1.894, 4.286, 22.841], [3.012, 9.532, 23.131], [4.38, 9.535, 24.604], [9.673, 0.989, 20.557], [1.973, 9.461, 18.896], [0.431, 0.782, 24.242], [9.675, 4.286, 22.662], [5.673, 7.783, 24.239], [3.925, 2.626, 17.249], [0.432, 4.283, 24.242], [5.847, 9.506, 20.791], [0.429, 7.781, 24.245], [0.336, 8.984, 17.259], [1.578, 6.029, 24.665], [8.476, 7.936, 19.032], [1.578, 2.536, 24.658], [4.067, 0.824, 15.069], [3.455, 2.494, 20.959], [4.277, 0.622, 17.13], [3.014, 6.034, 23.134], [8.264, 9.534, 23.143], [4.381, 2.535, 24.603], [9.774, 4.301, 20.489], [6.822, 2.534, 24.663], [8.726, 9.604, 20.926], [0.493, 5.923, 21.0], [8.266, 2.534, 23.141], [9.639, 7.631, 20.605], [3.013, 2.535, 23.129], [3.118, 4.423, 19.16], [0.562, 2.616, 20.421], [9.676, 7.781, 22.661], [8.306, 3.912, 19.004], [1.861, 6.123, 19.564], [7.216, 9.57, 19.124], [4.423, 7.782, 22.651], [0.496, 8.659, 14.878], [7.278, 6.078, 18.388], [1.643, 6.968, 16.561], [5.875, 8.068, 18.655], [1.689, 1.599, 14.908], [3.039, 0.865, 18.997], [3.167, 1.499, 12.825], [7.523, 1.086, 15.32], [3.465, 5.391, 15.6], [3.113, 1.786, 14.378], [4.171, 7.486, 16.516], [0.549, 4.774, 18.731], [2.926, 9.65, 17.133], [0.639, 4.525, 16.116], [6.827, 2.584, 17.415], [3.7, 3.184, 14.478], [3.279, 5.509, 13.174], [9.444, 4.107, 12.696], [0.393, 7.816, 16.26], [10.434, 0.764, 16.416], [7.165, 3.952, 12.379], [7.573, 7.124, 12.943]]}, "structure_after_r2SCAN": {"cell_angstrom": [10.5, 10.5, 30.0], "elements": "O O O O Si Si O Si Si Si Si O O Si O O O O Si O O O Si O O O Si Si O Si Si Si Si O O O O Si O O O Si O Si O O O O Si O O O O O O Si Si O Si O O O O O Si O O O O Si O O Hf O O O O O O O O O O O O O O Hf O Hf O Hf O O Hf O O O O O Hf Hf O Hf O O O O O Hf O Hf Hf Hf O Hf O Hf O Hf O O O O O O Hf Hf Hf O Hf O O O Hf Hf Hf O O O O Hf Hf O O La O O O O O O O P La O O La O O La O P La La O", "tags": "1110011010111111010010010010010001010111011110111000001101001110101001011121111211222112221122121211212122222221122212121212111222121121211211121111111111111111111111", "positions_angstrom": [[8.423, 10.777, 16.684], [9.912, 7.426, 16.162], [1.368, 4.966, 11.332], [1.158, 9.436, 7.411], [10.282, 9.322, 8.217], [7.844, 3.256, 15.54], [5.15, 5.266, 11.718], [3.871, 9.848, 6.725], [0.515, 4.102, 12.49], [7.702, 5.45, 6.676], [3.69, 0.3, 9.61], [4.611, 7.569, 11.05], [1.086, 6.993, 9.781], [7.738, 3.456, 18.556], [5.683, 8.953, 13.051], [1.305, 4.735, 13.779], [6.388, 6.367, 6.477], [1.612, 10.573, 12.779], [8.786, 3.986, 9.069], [4.925, 8.612, 6.555], [10.236, 4.625, 9.352], [4.45, 1.598, 9.046], [5.206, 7.167, 7.238], [9.306, 7.422, 10.828], [5.641, 7.363, 8.803], [8.546, 9.056, 5.637], [5.423, 8.936, 11.423], [4.771, 2.083, 7.533], [7.656, 3.997, 5.942], [1.061, 5.376, 9.783], [1.164, 9.407, 5.799], [3.706, 4.853, 8.133], [9.131, 0.048, 6.04], [4.809, 5.015, 9.312], [3.899, 6.18, 7.197], [8.024, 3.425, 10.336], [9.299, 10.493, 7.669], [7.449, 10.806, 15.398], [5.942, 10.486, 15.872], [6.935, 4.365, 14.764], [9.624, 7.906, 7.756], [0.256, 8.055, 10.65], [2.996, 8.401, 13.717], [7.791, 7.515, 11.26], [4.602, 10.156, 10.798], [0.422, 7.996, 5.391], [2.351, 0.857, 10.393], [7.033, 6.238, 10.634], [5.407, 6.3, 10.167], [3.931, 3.467, 7.301], [6.352, 2.299, 7.401], [4.395, 0.877, 6.49], [0.125, 0.099, 5.333], [2.744, 9.601, 5.54], [6.642, 7.775, 15.332], [1.981, 1.375, 11.886], [9.46, 7.758, 6.121], [0.979, 8.196, 12.086], [7.792, 2.586, 6.747], [8.871, 6.288, 5.9], [9.433, 3.428, 15.669], [7.912, 9.796, 14.201], [6.962, 8.85, 10.849], [8.246, 1.367, 5.758], [7.014, 8.463, 13.897], [8.867, 2.793, 7.958], [0.849, 2.52, 12.061], [2.251, 5.004, 8.832], [7.91, 5.144, 8.282], [1.626, 9.055, 13.282], [3.472, 9.816, 8.313], [0.076, 9.418, 9.806], [2.541, 3.519, 18.602], [3.782, 6.971, 20.554], [2.141, 10.428, 24.183], [5.599, 5.891, 17.396], [1.328, 8.86, 19.282], [8.573, 2.017, 18.747], [1.349, 3.261, 17.061], [7.384, 6.93, 24.186], [3.75, 10.418, 20.366], [6.253, 6.869, 19.917], [2.456, 8.678, 22.366], [10.199, 10.433, 24.133], [10.195, 6.937, 24.14], [9.072, 3.52, 20.632], [0.916, 1.07, 18.714], [6.236, 1.68, 23.754], [4.986, 5.188, 22.173], [8.828, 6.934, 22.664], [5.995, 1.222, 18.23], [5.234, 8.631, 19.931], [4.986, 1.681, 22.168], [7.711, 5.182, 22.37], [5.149, 4.806, 15.805], [7.71, 1.682, 22.37], [3.716, 8.483, 18.451], [4.942, 6.94, 24.131], [8.988, 6.833, 20.492], [6.416, 3.618, 19.539], [6.24, 5.182, 23.757], [5.089, 1.608, 20.016], [7.71, 8.682, 22.372], [5.098, 5.265, 20.007], [2.459, 1.68, 22.366], [10.238, 1.682, 22.18], [10.198, 3.432, 24.134], [7.384, 10.432, 24.186], [2.456, 5.184, 22.36], [3.574, 10.43, 22.65], [4.943, 10.433, 24.123], [10.166, 1.882, 20.088], [2.53, 10.312, 18.608], [0.993, 1.68, 23.761], [10.237, 5.184, 22.181], [6.235, 8.681, 23.758], [4.173, 3.399, 16.827], [0.994, 5.181, 23.761], [6.383, 10.422, 20.34], [0.991, 8.679, 23.764], [0.592, 9.659, 16.887], [2.14, 6.927, 24.184], [8.892, 8.794, 18.592], [2.14, 3.434, 24.177], [4.6, 1.638, 14.648], [3.956, 3.405, 20.49], [4.665, 1.414, 16.707], [3.576, 6.932, 22.652], [8.826, 10.432, 22.662], [4.943, 3.433, 24.122], [10.212, 5.194, 19.999], [7.384, 3.432, 24.181], [9.244, 10.487, 20.468], [0.982, 6.786, 20.529], [8.828, 3.432, 22.66], [10.088, 8.503, 20.136], [3.575, 3.433, 22.648], [3.494, 5.291, 18.72], [1.03, 3.478, 19.963], [10.238, 8.679, 22.18], [8.692, 4.794, 18.451], [2.291, 6.992, 19.072], [7.685, 10.435, 18.682], [4.985, 8.68, 22.17], [0.594, 8.941, 14.562], [7.642, 7.049, 17.62], [1.844, 7.552, 16.402], [6.327, 8.946, 18.209], [2.157, 2.156, 14.693], [3.531, 1.708, 18.614], [3.372, 2.025, 12.506], [7.573, 1.834, 14.783], [4.044, 6.23, 15.051], [3.48, 2.455, 14.015], [4.375, 8.346, 15.977], [0.91, 5.638, 18.311], [3.224, 10.529, 16.725], [0.547, 5.16, 15.939], [7.126, 3.3, 17.012], [3.983, 3.897, 14.012], [3.317, 6.023, 12.8], [9.464, 4.381, 12.62], [0.595, 8.397, 16.055], [10.843, 1.42, 16.172], [7.18, 4.131, 12.172], [7.774, 7.414, 12.892]]}, "run_times": ["melt and quench of 2 cells with the learned potential PET-MAD, 64 runs (166 atoms): 2,518 to 6,995 s each on 4 vCPUs (AMD EPYC, Intel Xeon).", "r²SCAN relaxation, 128 runs (166 atoms): 120 to 967 s each on 16 vCPUs (AMD EPYC, Intel Xeon).", "HSE06 single point, 4 runs (166 atoms): 465 to 1,938 s each on 16 vCPUs (AMD EPYC, Intel Xeon)."]}